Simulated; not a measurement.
{"material": "amorphous SiO₂/largely crystalline HfO₂ with an oxide layer of 75% Zr and 25% Ge", "family": "dipole layers between amorphous silica and largely crystalline hafnia", "design": {"dopant": "Zr", "codopant": "Ge", "share": 25}, "added_cations_1e14_per_cm2": {"Ge": 1.81, "Zr": 5.44}, "method": "Learned potentials made this structure. NEP89 quenched the two films, and PET-MAD relaxed them, and then, with every mass set to 25 u, melted the middle of the stack at 5000 K, held it at 3200 K for 4.5 ps, cooled it to 1400 K in 9 ps and then to 100 K, and relaxed it. r²SCAN at 500 eV (PAW, Γ point, dipole correction) then relaxed it for up to 12 steps, towards 0.12 eV/Å. Atoms tagged 0 stayed where the potentials put them, and those tagged 2 moved as one body. The undoped stacks' and crystalline oxides' values were calculated beforehand in the DFT code, with the same PAW files. A threshold shift is the vacuum step of a blank, which is the same stack with a layer of HfO₂, less this stack's.", "check_against_measurements": "This method missed its check: for six elements, differences between mean shifts were 0.32 V off, where 0.25 was allowed and predicting no change gives 0.44. That supports a large change's direction, and not its size. The other quantities are unchecked. No measured shift was compared for Ge. No measured shift was compared for Zr.", "limits": "There is no silicon channel, gate metal or fixed charge, and the layer was put at the interface by hand. The potentials have no explicit long-range electrostatics. PET-MAD's energies favour large dipoles more than r²SCAN's do, so it probably exaggerates differences between layers. The slab's free faces can set its gap. The melt's height is fixed by an assumed volume for each oxide, which the added thickness mostly repeats.", "note": "This is one small glass. Its step scatters from glass to glass by 0.6 to 1.2 V, depending on the layer, so only the mean of many is a prediction. A state's shares are as the DFT code divides it among the atoms, and another division would give other shares.", "zero_of_the_shifts": "The blank only adds HfO₂ to HfO₂, which should shift nothing, yet its vacuum step lies 0.26 ± 0.05 V from that of the stack with no layer, for an unknown cause. So the zero of these shifts is unsure by about that much, and those from the blank were mostly more negative than the measured ones. This layer's mean shift is negative from the blank and positive from the stack with no layer, so the calculation doesn't show which way it moves a threshold.", "threshold_shift_of_all_cells_V": {"mean": -0.097, "standard_error": 0.07, "cells": 127, "mean_from_the_stack_with_no_layer": 0.168}, "r2SCAN": {"vacuum_step_hafnia_less_silica_eV": 0.124, "slab_gap_eV": 4.433, "highest_filled_state_shares": {"Si": 0.0, "O": 0.95, "Hf": 0.05, "Zr": 0.0, "Ge": 0.0}, "lowest_empty_state_shares": {"Si": 0.28, "O": 0.67, "Hf": 0.0, "Zr": 0.04, "Ge": 0.01}, "threshold_shift_V": -1.664, "largest_force_left_eV_per_angstrom": 0.113, "dopants": {"Ge": {"effective_coordination_number": 3.98, "oxygen_bond_angstrom": 1.744, "share_of_its_oxygens_on_Si": 0.25, "share_of_its_oxygens_on_Hf": 0.25}, "Zr": {"effective_coordination_number": 5.1, "oxygen_bond_angstrom": 2.073, "share_of_its_oxygens_on_Si": 0.33, "share_of_its_oxygens_on_Hf": 0.44}}, "Si_O_Si_bridges": 42, "oxygens_on_one_Si": 11, "O_O_bonds": 0}, "structure_from_the_learned_potentials": {"cell_angstrom": [10.5, 10.5, 30.0], "elements": "Si O Si O O O O Si Si Si O Si Si O O O O O Si O O O Si Si O O Si O O Si Si O Si O O O O O Si O O Si O O O O O Si Si O O O O Si Si O O O O O O Si Si O O O O Si O Si O O O Hf Hf O Hf Hf O Hf Hf O O O O O O O O O Hf Hf Hf O O O O O O O Hf Hf Hf Hf O O O O Hf O O O Hf O O Hf O O O O O Hf O O O O O Hf O O O O Hf O Hf Hf Hf Hf O O O O O Hf O O Zr O Zr O O Ge O O O Ge O Zr O O Zr O O Zr O O O Zr", "tags": "111110010000110110011101010101100001001110000101001011000001110010111011222111211211211111222111121211121212111112122212112122121112111112111221111111111111111111111111", "positions_angstrom": [[6.378, 6.561, 9.942], [8.761, 8.791, 12.897], [0.176, 3.922, 10.359], [2.927, 3.448, 13.723], [6.957, 0.495, 9.492], [4.228, 0.771, 6.236], [3.615, 0.023, 8.591], [0.64, 6.801, 10.247], [8.544, 1.323, 6.352], [1.654, 8.799, 6.856], [7.317, 7.693, 6.333], [6.32, 3.353, 6.388], [8.742, 4.761, 13.822], [7.159, 2.666, 10.673], [10.498, 6.438, 8.777], [6.525, 5.023, 10.484], [6.651, 1.216, 14.852], [3.289, 8.769, 6.687], [4.272, 9.977, 7.206], [6.918, 7.483, 11.141], [0.303, 10.463, 12.359], [10.301, 4.411, 14.076], [1.027, 1.058, 6.067], [6.264, 1.929, 9.286], [3.034, 5.487, 8.253], [4.923, 2.059, 10.196], [7.544, 6.204, 6.976], [10.426, 8.035, 11.001], [8.376, 9.32, 8.216], [5.717, 2.274, 11.62], [7.863, 4.191, 10.806], [3.107, 3.1, 7.362], [0.102, 6.146, 7.198], [7.594, 2.522, 5.803], [7.888, 10.376, 5.936], [8.425, 4.597, 12.221], [9.104, 5.886, 6.669], [1.35, 9.315, 8.398], [0.338, 0.972, 11.112], [9.586, 0.354, 10.262], [0.518, 5.359, 11.055], [2.081, 4.222, 7.897], [1.308, 1.248, 7.673], [0.946, 4.78, 6.89], [2.177, 1.953, 5.289], [9.123, 4.069, 9.796], [8.712, 1.345, 7.996], [5.736, 0.38, 13.821], [7.343, 9.203, 6.936], [6.665, 4.953, 6.396], [4.163, 0.754, 14.147], [1.139, 9.95, 5.809], [7.113, 0.25, 17.575], [3.42, 6.17, 9.676], [8.544, 0.18, 9.12], [5.803, 9.532, 7.328], [6.145, 2.661, 7.866], [0.892, 7.412, 6.548], [7.179, 6.339, 8.555], [7.827, 3.583, 14.438], [1.262, 3.664, 9.193], [7.754, 2.311, 15.419], [2.012, 0.276, 8.784], [4.918, 3.121, 5.551], [2.217, 7.173, 10.089], [10.025, 1.533, 5.707], [1.705, 0.755, 10.271], [10.289, 8.879, 12.42], [3.535, 5.059, 10.835], [3.613, 2.255, 6.062], [4.842, 6.94, 9.574], [8.335, 6.321, 14.164], [2.04, 9.557, 22.862], [9.046, 7.886, 23.992], [0.307, 5.449, 22.384], [9.126, 4.519, 19.06], [9.047, 2.552, 21.741], [6.431, 8.643, 17.358], [9.056, 4.46, 22.889], [3.784, 5.479, 18.478], [5.492, 7.766, 20.279], [7.297, 6.641, 24.12], [5.537, 4.2, 18.466], [7.2, 1.006, 21.617], [5.544, 1.493, 23.566], [8.089, 8.801, 16.099], [7.349, 8.855, 20.53], [2.023, 9.653, 19.161], [1.954, 1.628, 19.808], [5.68, 1.615, 19.677], [3.787, 0.158, 23.399], [7.288, 0.157, 23.411], [5.544, 7.894, 23.986], [5.414, 9.554, 18.982], [3.825, 0.956, 21.526], [0.859, 8.188, 13.401], [5.23, 7.002, 18.397], [3.799, 9.08, 24.702], [0.32, 6.208, 20.496], [9.047, 1.49, 23.582], [0.27, 0.208, 19.718], [1.828, 2.367, 17.785], [3.716, 0.175, 19.63], [3.807, 5.452, 22.382], [3.935, 6.125, 20.46], [2.046, 1.494, 23.564], [7.296, 3.539, 21.31], [2.035, 6.987, 22.185], [9.12, 7.076, 16.403], [3.667, 1.345, 17.859], [7.264, 6.184, 20.386], [5.696, 7.747, 15.827], [2.046, 2.563, 21.757], [5.557, 4.466, 22.879], [10.075, 7.011, 18.194], [0.286, 0.156, 23.409], [5.537, 6.986, 22.18], [3.796, 6.639, 24.123], [6.054, 0.892, 12.303], [0.292, 9.076, 24.711], [7.356, 2.825, 16.908], [7.38, 0.238, 19.676], [7.286, 9.078, 24.711], [9.133, 9.663, 18.811], [2.056, 4.464, 22.881], [0.297, 6.635, 24.129], [3.816, 3.493, 21.357], [7.312, 5.45, 22.382], [2.14, 6.705, 18.616], [7.718, 7.38, 18.238], [0.305, 1.038, 17.797], [5.546, 9.558, 22.85], [7.404, 5.206, 18.458], [0.163, 8.798, 20.615], [0.464, 5.25, 18.66], [9.025, 7.692, 20.029], [5.572, 2.543, 21.762], [2.043, 7.889, 23.991], [0.306, 3.538, 21.303], [8.998, 1.475, 19.924], [0.323, 1.008, 21.616], [9.05, 6.982, 22.184], [9.04, 9.553, 22.865], [1.975, 7.842, 20.255], [0.088, 9.106, 16.03], [3.774, 8.763, 20.69], [9.271, 10.446, 16.777], [0.171, 2.58, 11.323], [3.998, 4.942, 12.721], [5.998, 9.306, 13.714], [8.09, 5.466, 16.636], [1.176, 8.109, 15.107], [2.309, 4.079, 18.868], [2.834, 8.416, 15.427], [4.765, 2.918, 15.916], [3.586, 2.247, 14.859], [3.422, 5.47, 16.439], [1.47, 4.548, 15.095], [5.353, 3.423, 12.607], [5.253, 6.368, 13.448], [5.585, 2.308, 17.668], [9.106, 1.44, 15.51], [2.644, 5.912, 13.916], [7.075, 7.732, 13.149], [2.067, 2.355, 15.737], [0.53, 6.526, 15.628], [0.712, 4.086, 16.958], [4.061, 6.888, 15.188]]}, "structure_after_r2SCAN": {"cell_angstrom": [10.5, 10.5, 30.0], "elements": "Si O Si O O O O Si Si Si O Si Si O O O O O Si O O O Si Si O O Si O O Si Si O Si O O O O O Si O O Si O O O O O Si Si O O O O Si Si O O O O O O Si Si O O O O Si O Si O O O Hf Hf O Hf Hf O Hf Hf O O O O O O O O O Hf Hf Hf O O O O O O O Hf Hf Hf Hf O O O O Hf O O O Hf O O Hf O O O O O Hf O O O O O Hf O O O O Hf O Hf Hf Hf Hf O O O O O Hf O O Zr O Zr O O Ge O O O Ge O Zr O O Zr O O Zr O O O Zr", "tags": "111110010000110110011101010101100001001110000101001011000001110010111011222111211211211111222111121211121212111112122212112122121112111112111221111111111111111111111111", "positions_angstrom": [[6.394, 6.461, 9.967], [8.772, 8.608, 12.963], [0.2, 3.86, 10.381], [3.015, 3.251, 13.897], [6.948, 0.468, 9.455], [4.228, 0.771, 6.236], [3.615, 0.023, 8.591], [0.645, 6.753, 10.259], [8.544, 1.323, 6.352], [1.654, 8.799, 6.856], [7.317, 7.693, 6.333], [6.32, 3.353, 6.388], [8.754, 4.521, 13.903], [7.176, 2.564, 10.69], [10.498, 6.438, 8.777], [6.572, 4.902, 10.429], [6.663, 0.999, 14.928], [3.289, 8.769, 6.687], [4.272, 9.977, 7.206], [6.932, 7.312, 11.217], [0.267, 10.361, 12.367], [10.314, 4.163, 14.118], [1.027, 1.058, 6.067], [6.257, 1.907, 9.29], [3.034, 5.487, 8.253], [4.94, 1.976, 10.236], [7.544, 6.204, 6.976], [10.431, 7.979, 11.019], [8.376, 9.32, 8.216], [5.755, 2.135, 11.665], [7.886, 4.079, 10.844], [3.107, 3.1, 7.362], [0.102, 6.146, 7.198], [7.594, 2.522, 5.803], [7.888, 10.376, 5.936], [8.396, 4.418, 12.291], [9.104, 5.886, 6.669], [1.35, 9.315, 8.398], [0.339, 0.901, 11.145], [9.579, 0.355, 10.263], [0.506, 5.311, 11.06], [2.081, 4.222, 7.897], [1.308, 1.248, 7.673], [0.946, 4.78, 6.89], [2.177, 1.953, 5.289], [9.144, 3.979, 9.832], [8.712, 1.345, 7.996], [5.789, 0.191, 13.842], [7.343, 9.203, 6.936], [6.665, 4.953, 6.396], [4.207, 0.541, 14.11], [1.139, 9.95, 5.809], [7.038, -0.072, 17.695], [3.427, 6.097, 9.72], [8.544, 0.18, 9.12], [5.803, 9.532, 7.328], [6.145, 2.661, 7.866], [0.892, 7.412, 6.548], [7.179, 6.339, 8.555], [7.86, 3.312, 14.503], [1.275, 3.642, 9.193], [7.773, 2.071, 15.531], [2.012, 0.276, 8.784], [4.918, 3.121, 5.551], [2.225, 7.112, 10.115], [10.025, 1.533, 5.707], [1.7, 0.698, 10.286], [10.289, 8.764, 12.468], [3.534, 4.977, 10.87], [3.613, 2.255, 6.062], [4.858, 6.848, 9.617], [8.335, 6.082, 14.242], [2.062, 8.957, 22.967], [9.068, 7.286, 24.098], [0.328, 4.849, 22.489], [9.165, 4.01, 19.082], [9.072, 1.973, 21.879], [6.42, 8.202, 17.503], [9.077, 3.86, 22.995], [3.842, 4.954, 18.56], [5.504, 7.175, 20.39], [7.318, 6.041, 24.225], [5.551, 3.684, 18.58], [7.219, 0.426, 21.732], [5.566, 0.894, 23.672], [8.039, 8.423, 16.248], [7.369, 8.287, 20.648], [2.002, 9.109, 19.283], [1.964, 1.086, 19.891], [5.689, 1.114, 19.822], [3.809, -0.442, 23.504], [7.31, -0.442, 23.516], [5.565, 7.294, 24.091], [5.463, 9.052, 19.16], [3.819, 0.36, 21.632], [0.867, 8.07, 13.441], [5.23, 6.519, 18.448], [3.82, 8.48, 24.808], [0.33, 5.647, 20.606], [9.068, 0.89, 23.688], [0.253, -0.32, 19.803], [1.889, 1.834, 17.852], [3.696, -0.392, 19.746], [3.828, 4.853, 22.488], [4.049, 5.494, 20.542], [2.067, 0.894, 23.67], [7.323, 2.952, 21.445], [2.057, 6.387, 22.291], [9.142, 6.725, 16.543], [3.695, 0.788, 17.973], [7.293, 5.593, 20.442], [5.543, 7.629, 15.923], [2.061, 1.971, 21.876], [5.578, 3.866, 22.984], [10.122, 6.536, 18.305], [0.307, -0.444, 23.515], [5.559, 6.386, 22.285], [3.818, 6.039, 24.228], [6.142, 0.761, 12.342], [0.314, 8.476, 24.816], [7.342, 2.564, 17.024], [7.376, -0.293, 19.824], [7.308, 8.479, 24.816], [9.068, 9.206, 18.855], [2.077, 3.864, 22.986], [0.318, 6.035, 24.234], [3.825, 2.903, 21.477], [7.333, 4.85, 22.487], [2.177, 6.165, 18.784], [7.723, 6.858, 18.31], [0.316, 0.561, 17.885], [5.567, 8.959, 22.956], [7.451, 4.636, 18.434], [0.1, 8.265, 20.691], [0.502, 4.753, 18.742], [8.988, 7.098, 20.136], [5.588, 1.971, 21.883], [2.064, 7.289, 24.096], [0.325, 2.959, 21.411], [9.007, 0.951, 20.044], [0.349, 0.421, 21.718], [9.071, 6.383, 22.29], [9.062, 8.953, 22.97], [1.919, 7.308, 20.388], [-0.004, 8.76, 16.08], [3.766, 8.169, 20.768], [9.208, 10.102, 16.887], [0.222, 2.52, 11.348], [3.98, 4.78, 12.786], [6.059, 9.118, 13.731], [8.166, 5.067, 16.64], [1.119, 7.826, 15.145], [2.356, 3.54, 18.886], [2.758, 8.129, 15.543], [4.734, 2.499, 16.138], [3.609, 1.951, 14.962], [3.385, 5.117, 16.496], [1.476, 4.254, 15.205], [5.376, 3.295, 12.63], [5.241, 6.157, 13.553], [5.626, 1.751, 17.805], [9.089, 1.151, 15.66], [2.622, 5.701, 13.976], [7.103, 7.514, 13.233], [2.073, 1.917, 15.796], [0.533, 6.228, 15.667], [0.723, 3.704, 16.99], [3.994, 6.611, 15.313]]}, "run_times": ["melt and quench of 2 cells with the learned potential PET-MAD, 64 runs (168 atoms): 2,061 to 4,903 s each on 4 vCPUs (AMD EPYC, Intel Xeon).", "r²SCAN relaxation, 128 runs (168 atoms): 101 to 600 s each on 16 vCPUs (AMD EPYC, Intel Xeon).", "HSE06 single point, 4 runs (168 atoms): 434 to 776 s each on 16 vCPUs (AMD EPYC, Intel Xeon)."]}